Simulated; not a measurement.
{"fragment": "WBr3", "formula": "WBr3", "face": "tetragonal WSi₂(112)", "about": "Part of a network of reactions for the thermal atomic layer deposition of WSi2 on itself. The slab was cut from the crystal at rev-vdW-DF2's lattice (a = 3.226, c = 7.858 Å), and is 8.4 Å thick, with its lowest 57% of atoms held and Si outermost. In rev-vdW-DF2 it had the lowest surface energy of 19 endings of 9 low-index faces that aren't polar, each in its smallest cell, at chemical potentials midway between those of the film's equilibria with its two neighbouring solids. In rev-vdW-DF2's tests of this slab with Cl, CO and an adatom, a finer k-mesh than the energies' moved an energy of adsorption by up to 0.005 eV (0.3%), a wider cell (where the site was the same) by 0.04 eV (2.4%), and more held layers by 0.09 eV (5.5%), where the percentages are of those energies' mean size. Its outer atoms shift off their symmetric places, in patterns that lie within 0.02 eV a cell of one another. The film is taken to be this form of the crystal, though it may grow in another, or be amorphous.", "method": "Plane-wave PAW DFT. rev-vdW-DF2 made the structures and vibrations, from starts that learned potentials proposed, and r²SCAN+rVV10, optB88-vdW and RPBE are single points on those structures. optB88-vdW is close kin to rev-vdW-DF2, so their agreement shows little, and RPBE has no dispersion, so it binds large fragments too weakly. A star marks what is adsorbed. Each fragment is alone in its cell on a clean face, where a film that grows is crowded and rough. Energies are electronic, with no zero-point energy unless they say so. The slab is W24Si60, with its lowest 48 atoms held, in a cell of 1.24 nm² by 25 Å, with a dipole correction. Its k-mesh is 2×2 shifted for structures and 3×3 for energies, which are extrapolated from a Gaussian smearing of 0.2 eV. Each energy had a search for lower electronic states. rev-vdW-DF2's also tested for a magnet, and the other methods have spin only where it found one. Free molecules and solids were relaxed in rev-vdW-DF2 too, in cells and meshes of their own, and each method has one cutoff for them and the slab. Atoms count as bonded within 1.22 times the sum of their covalent radii plus 0.1 Å, and hollows of different stacking aren't told apart. Wavenumbers are with the slab held still, so by the reduced mass the stretch of a bond to one of its atoms is too low, by up to about half where that atom is much the lighter.", "search": "The learned potential PET-MAD relaxed 112 starts, which were made by docking it at random sites. It then tried 64 changes to the lowest. Another learned potential relaxed 144 more starts. DFT relaxed 2 of the proposed structures.", "known_errors": ["Against 9 binding energies of H, O and small molecules on Ru, Rh and Ir, derived from measurements, the mean absolute error was 0.33 eV (29% of the mean size) in rev-vdW-DF2, 0.49 (43%) in r²SCAN+rVV10, 0.33 (29%) in optB88-vdW and 0.29 (25%) in RPBE. In rev-vdW-DF2, all of them were too strong. RPBE's error is mostly that of NH₃ and two alkanes, which it binds too weakly or not at all. In rev-vdW-DF2, 7 differences between them of over 0.2 eV (0.61 on average) were 25% off, and 100% had the right sign. So rev-vdW-DF2 missed our pass mark (0.2 eV and 25%, with differences under 50% off and 85% right in sign). Trends between faces are barely tested. No measured case had a halogen, a precursor or a large ligand, or was on Mo or a compound.", "In all 26 whole reactions that were checked against tabulated enthalpies (of metal halides, carbonyls and RuO₄), all four methods put the way from the gaseous precursor to the film too far uphill, by a mean 1.6 to 1.9 eV a molecule (47% to 57% of the mean size). Their spread doesn't show this error, and how it's shared among the steps is unknown.", "A random 75 early fragments were searched again, about three times as hard and from another seed. In rev-vdW-DF2 that found a state over 0.1 eV lower (3% of a mean formation energy) in 6 of them, by at most 0.8 eV. The larger ones among them had had about 50 to 65 starts on PET-MAD, where later ones have 112."], "first_starts_that_became_something_else_on_PET-MAD": {"WBr2* + Br*": 10}, "adsorption_energy_eV": {"reaction": "WBr3(g) → WBr3*", "unpaired_electrons_in_the_gas": 3, "rev-vdW-DF2": -5.65, "r²SCAN+rVV10": -5.68, "optB88-vdW": -5.46, "RPBE": -4.14, "range": "1.54 eV, 29% of their mean size (0.22 eV without RPBE)", "signs": "agree"}, "formation_energy_eV": {"reaction": "W(solid) + 3 HBr(g) → WBr3* + 1.5 H2(g)", "rev-vdW-DF2": -3.82, "r²SCAN+rVV10": -4.12, "optB88-vdW": -3.94, "RPBE": -2.81, "range": "1.31 eV, 36% of their mean size (0.30 eV without RPBE)", "signs": "agree"}, "desorption": {"about": "Whole, by detailed balance with an ideal gas, assuming that every collision sticks with no barrier, on 15 sites a nm². It may react sooner. The adsorbate's atoms vibrate harmonically on a rigid slab, with imaginary modes and those under 50 cm⁻¹ raised to that, which understates the entropy of what is loosely bound.", "°C": [200, 300, 400], "rev-vdW-DF2_zero_point_change_on_adsorbing_eV": 0.02, "free_energy_of_adsorption_at_10_Pa_eV": {"rev-vdW-DF2": [-4.18, -3.88, -3.59], "r²SCAN+rVV10": [-4.2, -3.91, -3.62], "optB88-vdW": [-3.98, -3.69, -3.4], "RPBE": [-2.66, -2.37, -2.08]}, "log10_rate_constant_per_s": {"rev-vdW-DF2": [-40.9, -30.6, -23.4], "r²SCAN+rVV10": [-41.2, -30.8, -23.6], "optB88-vdW": [-38.8, -28.9, -21.9], "RPBE": [-24.8, -17.3, -12.1], "range": [16.4, 13.5, 11.5], "range_without_RPBE": [2.4, 1.9, 1.7]}}, "in_rev-vdW-DF2": {"bonded": "W to 5 Si and 2 W; Br to 1 Si (×3)", "bonds_to_the_slab_Å": {"W1–Si(s)": [2.47, 2.51, 2.51, 2.52, 2.6], "W1–W(s)": [3.17, 3.19], "Br2–Si(s)": [2.37], "Br3–Si(s)": [2.83], "Br4–Si(s)": [2.37]}, "own_bonds_Å": {"W1–Br2": 2.83, "W1–Br3": 2.64, "W1–Br4": 2.82}, "bader_charge_e": -1.14, "bader_charges_e": {"W1": 0.44, "Br2": -0.54, "Br3": -0.5, "Br4": -0.54}, "work_function_eV": {"clean": 4.63, "with_it": 5.07}, "d_band_centre_of_the_bonded_atoms_when_clean_eV": -0.31, "largest_move_of_a_slab_atom_Å": 0.3, "wavenumbers_cm-1": "35 50 52 66 78 93 126 133 143 169 172 206", "poses_and_their_eV_above_it_on_the_structures_mesh": [["W to 5 Si and 2 W; Br to 1 Si (×3)", 0.0], ["W to 5 Si and 2 W; Br to 1 Si; Br to 1 Si and 1 W", 0.81]], "structure_Å": "W1 0.00 0.00 0.70; Br2 -2.15 0.63 2.43; Br3 1.41 1.43 2.41; Br4 0.64 -2.14 2.42; Si(s) -0.04 -0.02 -1.81; W(s) -0.82 2.43 -1.20; W(s) 2.42 -0.78 -1.20; Si(s) 1.55 1.57 -0.42; Si(s) -1.64 -1.64 -0.49; Si(s) -2.31 0.74 0.07; Si(s) 0.75 -2.32 0.06"}, "run_times": ["a search for a fragment's poses with the learned potential PET-MAD (88 atoms): 725 s on 16 vCPUs (Intel Xeon).", "relaxations with a learned potential, and not DFT (88 atoms): 16 s on one shared H100.", "rev-vdW-DF2 relaxation of a slab, 3 runs (84 to 88 atoms): 26 to 102 s each on 16 vCPUs (AMD EPYC).", "rev-vdW-DF2 single point on a slab, with a search for lower electronic states, 3 runs (84 to 88 atoms): 16 to 274 s each on 16 vCPUs (AMD EPYC).", "r²SCAN+rVV10 single point on a slab, with a search for lower electronic states, 2 runs (84 to 88 atoms): 82 to 135 s each on 16 vCPUs (AMD EPYC).", "optB88-vdW single point on a slab, with a search for lower electronic states, 2 runs (84 to 88 atoms): 29 to 34 s each on 16 vCPUs (AMD EPYC).", "RPBE single point on a slab, with a search for lower electronic states, 2 runs (84 to 88 atoms): 19 to 25 s each on 16 vCPUs (AMD EPYC).", "rev-vdW-DF2 force constants of an adsorbate by finite differences in the DFT code (88 atoms): 341 s on 16 vCPUs (AMD EPYC)."]}